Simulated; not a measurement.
{"formula": "Y2IrAl4Ge2", "space_group": "I4/mmm", "property": "phonon-limited electrical resistivity", "method": {"name": "Harmonic phonons and their coupling to the electrons by linear response in PBEsol, with spin–orbit coupling, and then the Boltzmann equation, whose result our own script scales to the converged plasma energy", "program": "dft", "known_error": "In our tests on 16 heavy metals it gave 0.6 to 1.3 times the measured resistivities, and typically 0.85 times."}, "notes": ["The mesh of phonons stands for a supercell 13 Å wide. The electrons' smearing of 0.4 eV, with which the phonons were calculated, can hide a weak charge-density wave. For the sums over the Fermi surface, the phonons and their coupling were interpolated onto a much denser mesh.", "The resistivity that is given without an axis is the inverse of the conductivity's mean over directions, the mean free path is a mean too, and the plasma energy a root mean square.", "In our tests on 19 superconductors, which were without spin–orbit coupling, λ in PBEsol missed the value inferred from experiment by a factor of 1.4 on average.", "It's in PBEsol since we don't run r²SCAN's linear response with spin–orbit coupling."], "caution": "Some of these results are doubtful; see the notes after them.", "values": {"resistivity_300K_microohm_cm": 25, "resistivity_by_axis_300K_microohm_cm": {"a": 19, "c": 69}, "resistivity_rise_300K_percent_per_K": 0.37, "resistivity_77K_microohm_cm": 3.6, "resistivity_of_8nm_wire_along_best_of_three_axes_300K_microohm_cm": 37, "current_weighted_mean_free_path_300K_nm": 14, "drude_lifetime_300K_fs": 23, "electronic_thermal_conductivity_by_wiedemann_franz_300K_W_per_m_K": 29, "plasma_energy_eV": 2.9, "plasma_energy_by_axis_eV": {"a": 3.4, "c": 1.7}, "root_mean_square_fermi_speed_1e6_m_per_s": 0.56, "states_of_both_spins_at_fermi_level_per_eV_per_atom": 0.19, "electron_phonon_coupling_lambda": 0.17, "transport_electron_phonon_coupling": 0.18, "phonon_energy_below_which_half_of_the_transport_coupling_lies_meV": 17, "phonon_energy_below_which_half_of_the_resistivity_at_77K_lies_meV": 16}, "structure": {"cell": {"a": 4.205, "c": 19.559}, "sites": [["Y", "4e", 0, 0, 0.1845], ["Ir", "2a", 0, 0, 0], ["Al", "8g", 0, 0.5, 0.0683], ["Ge", "4e", 0, 0, 0.3362]], "relaxed_in": "r²SCAN", "starting_structure": "a guess, made by putting other elements into another crystal's structure, and relaxing or resizing it with learned potentials"}, "ground_state": {"method": "r²SCAN", "program": "dft", "energy_above_hull_meV_per_atom": 0, "magnetic_order": "none"}, "notes_on_the_results": {"notes": ["The values aren't for the structure given, but for the one to which it relaxes again in PBEsol without spin–orbit coupling, where its volume is 1.7% smaller.", "The density of states is averaged over much less than 0.1 eV, and a mean over that range differs from it.", "In μΩ cm, the resistivity is 1207 times the transport coupling, λ_tr, over the square of the plasma energy in eV, times 0.95 for how fully 300 K excites the phonons, and times 1.02 for the rest: the current favours the states that scatter least, and the bands change within kT of the Fermi level. The rise with temperature and the value at 77 K are by Ziman's formula, which at 77 K lay 10 to 80% above the full Boltzmann equation in our tests.", "The wire is a square one along a, the best of three directions at right angles, whose walls scatter every electron diffusely. Wires in other directions may differ: in our two tests on cubic metals, they gave up to 7% more in NiAl, and about twice as much in ReO₃.", "The mean free path isn't scaled to the converged plasma energy, and its convergence with the mesh for the Fermi surface wasn't checked. With an eighth of the points on the mesh for the Fermi surface, the resistivity comes out within 1%, and the wire's differs by under 1%. The full mesh's density of states is within 3% of the converged one. The phonons' own mesh wasn't refined. The phonons were calculated directly at none of the wavevectors that would double the primitive cell, so an instability there could be missed."]}, "run_times": {"this_property": ["PBEsol single point, 2 runs (9 atoms): 5 s (64 k-points) and 11 s (576 k-points) on 4 vCPUs (Intel Xeon).", "PBEsol relaxation (9 atoms, 243 k-points, 5 steps): 18 s on 4 vCPUs (Intel Xeon).", "PBEsol+SOC DFPT electron–phonon coupling with its ground state, Boltzmann resistivity and Eliashberg equations (9 atoms, 243 k-points, 9-point q-mesh, 4,608-point fine k- and q-mesh): 93 min on 60 vCPUs (Intel Xeon).", "Together these used 93 vCPU-hours."]}}